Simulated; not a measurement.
{"formula": "HgCd2SeS2", "space_group": "Cmc2_1", "property": "self-trapping of a carrier as a small polaron", "of": {"carrier": "electron"}, "method": {"name": "r²SCAN+rVV10 supercell at one k-point, searched from several distortions in PBEsol, with the carrier's self-interaction avoided by taking its energy from an orbital of the distorted, neutral cell and its forces from a run with a twentieth of it", "program": "VASP 6.6.1, with our DFT code for the permittivities", "known_error": "In 34 cases in oxides and halides, of which only three were free holes, it agreed with measurement on whether a carrier traps itself."}, "notes": ["A starting distortion around a single atom was calculated for Hg and Cd, and for no other element.", "The values leave out spin–orbit coupling.", "The remaining notes are on the crystal's structure and ground state.", "Without spin–orbit coupling, a narrow gap in r²SCAN+rVV10 of a compound of Sb, Te, Hg or Tl can be too wide as well as too narrow."], "values": {"trapping_energy_eV": 0.0}, "structure": {"cell": {"a": 12.623, "b": 7.278, "c": 6.87}, "sites": [["Hg", "4a", 0, 0.1774, 0], ["Cd", "8b", 0.1722, 0.3383, 0.4831], ["Se", "4a", 0, 0.1718, 0.6115], ["S", "8b", 0.1696, 0.3363, 0.114]], "relaxed_in": "r²SCAN+rVV10", "starting_structure": "a calculated one from the Alexandria database"}, "ground_state": {"method": "r²SCAN+rVV10", "program": "our DFT code", "energy_above_hull_meV_per_atom": 29, "magnetic_order": "none"}, "notes_on_the_results": {"notes": ["The supercell has 48 atoms, and its images lie 10.0 Å apart. In that cell, at one mean-value k-point, away from Γ, VASP relaxed three starting distortions with PBEsol, in which none bound the electron, and then the likeliest of them with r²SCAN+rVV10. In r²SCAN+rVV10, at that k-point, the undistorted cell's lowest empty orbital is 37% on S, 22% on Se, 22% on Hg and 19% on Cd, counting only what lies within spheres about the atoms, which would miss much of it if it is s-like.", "No self-trapped electron was found. From the likeliest starting structure it spread too far to count as localised in both functionals, even when the forces that it exerts on the atoms were artificially increased. So the trapping energy is given as 0. A large polaron, wider than the cell, isn't ruled out."]}, "run_times": {"this_property": ["Our DFT code, r²SCAN single point, 2 runs (12 atoms): 14 s (36 k-points) and 27 s (120 k-points) on 4 vCPUs (AMD EPYC).", "Our DFT code, r²SCAN single point with band energies (12 atoms, 72 k-points, bands at 84 k-points): 18 s on 16 vCPUs (AMD EPYC).", "Our DFT code, r²SCAN single point with band energies (12 atoms, 72 k-points, bands at 4 k-points): 24 s on 4 vCPUs (AMD EPYC).", "Our DFT code, r²SCAN DFPT Γ-point phonons, permittivity and Born charges with their ground state (12 atoms, 72 k-points, further k-points of its own for the field's response): 1.8 min on 16 vCPUs (AMD EPYC).", "pydefect, finite-size charge corrections: 2 s on 4 vCPUs (Intel Xeon)."]}}